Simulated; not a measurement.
{"formula": "PtAg14Au", "space_group": "Amm2", "property": "electric field gradients and quadrupole couplings", "method": {"name": "r²SCAN", "program": "dft", "known_error": "These runs use's own PAW data, which differ from the ground state's."}, "notes": ["The gradients are for atoms at rest. Vzz is the tensor's principal value of largest size. A coupling is the size of eQVzz/h, for the isotope's tabulated quadrupole moment Q (Stone, IAEA, INDC(NDS)-0833, 2021). A site's number counts its element's sites in the structure's order.", "Spin–orbit coupling is left out, which can move the gradients at and beside Pt and Au. In our tests it moved some heavy elements' by next to nothing, and Bi's in Bi₂Se₃ by over half.", "We haven't compared a gradient at Pt with measurement, so the known error doesn't cover it."], "caution": "Some of these results are doubtful; see the notes after them.", "values": {"sites": {"Pt": {"Vzz_1e21_V_per_m2": -4.11, "asymmetry": 0.47}, "Ag1": {"Vzz_1e21_V_per_m2": null}, "Ag2": {"Vzz_1e21_V_per_m2": null}, "Ag3": {"Vzz_1e21_V_per_m2": -3.03, "asymmetry": 0.26}, "Ag4": {"Vzz_1e21_V_per_m2": null}, "Ag5": {"Vzz_1e21_V_per_m2": -5.53, "asymmetry": 0.36}, "Ag6": {"Vzz_1e21_V_per_m2": null}, "Ag7": {"Vzz_1e21_V_per_m2": -3.06, "asymmetry": 0.35}, "Au": {"Vzz_1e21_V_per_m2": -13.8, "asymmetry": 0.01, "Vzz_axis": "along b (towards a neighbouring Pt)", "isotope": "197Au", "quadrupole_coupling_size_MHz": 182, "highest_NQR_line_MHz": 91.1}}}, "structure": {"cell": {"a": 9.476, "b": 5.769, "c": 10.021}, "sites": [["Pt", "2a", 0, 0, 0], ["Ag", "2b", 0.5, 0, 0.1675], ["Ag", "2b", 0.5, 0, 0.6674], ["Ag", "4c", 0.2491, 0, 0.8347], ["Ag", "4c", 0.2516, 0, 0.3339], ["Ag", "4d", 0, 0.2496, 0.2505], ["Ag", "4e", 0.5, 0.2501, 0.4177], ["Ag", "8f", 0.2483, 0.2486, 0.0838], ["Au", "2a", 0, 0, 0.4996]], "relaxed_in": "r²SCAN", "starting_structure": "a calculated one from the Alexandria database"}, "ground_state": {"method": "r²SCAN", "program": "dft", "energy_above_hull_meV_per_atom": 10, "magnetic_order": "none"}, "notes_on_the_results": {"notes": ["In 10²¹ V/m², Vzz comes out as +0.11 (asymmetry 0.14) at Ag1, −0.47 (asymmetry 0.11) at Ag2, −1.11 (asymmetry 0.42) at Ag4 and +0.43 (asymmetry 0.76) at Ag6. That isn't given as a value, since it changes much with the k-points.", "By Löwdin's projections in the DFT code, Au's d orbitals hold 9.78 electrons, and dxy + dx²−y² − (dxz + dyz)/2 − dz² is +0.03, with z along the axis of Vzz. These counts move charge from anions to cations, so they compare only between sites with like neighbours, and to about 0.03 electron. A positive imbalance makes Vzz more positive, but uneven p orbitals, which aren't counted, often outweigh it.", "The gradient at Pt is what is left of large parts that cancel.", "The gradient at Au is less sure than the known error says. Those of linear gold(I) were 11 to 38% too small, and those of square-planar gold(III) up to 1.9 mm/s off, most of all where the measured one is near zero.", "At Pt, Ag3, Ag5 and Ag7, a coarser mesh of k-points may change the gradient by up to a quarter, or by 0.04 × 10²¹ V/m² where it is small."]}, "run_times": {"this_property": ["r²SCAN single point with electric field gradients (16 atoms, 847 k-points): 1.8 min on 16 vCPUs (Intel Xeon).", "r²SCAN single point with electric field gradients on a coarser k-mesh as a check (16 atoms, 400 k-points): 2.0 min on 4 vCPUs (Intel Xeon).", "r²SCAN single point (16 atoms, 768 k-points): 2.9 min on 16 vCPUs (Intel Xeon).", "Together these used 83 vCPU-minutes."]}}